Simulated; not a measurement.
{"formula": "Cs3Tl2Br9", "space_group": "P-3m1", "property": "orbital make-up of the electronic states", "method": {"name": "r²SCAN+rVV10, with Löwdin's projections of the states", "program": "our DFT code", "known_error": "In our tests on 61 crystals, our DFT code and VASP agreed within 0.05 eV on a centre and 1 point on a share nine times in ten, but another choice of orbitals often changes a share by 10 to 60% of itself, and typically moves a centre by 0.1 eV, or by 0.3 for an early metal's d and 0.7 for a metal's p."}, "notes": ["Our DFT code projects the states on free atoms' orbitals, made orthogonal by Löwdin's method, and our own script averages over energy, so counts and shares are approximate.", "A shell's centre is the mean energy of the middle 80% of its filled states, over all its element's atoms, and its marks are the means around their 10% and 90% points. Its count includes its share of the bonds, so a formally empty shell has one too.", "Energies are from the valence-band top, and states are counted down to −17 eV. A shell may have gaps between its marks, so its centre is a mean and needn't be a level. Weight in a distant band can pull a mark far out, and the centre too.", "The shares of the highest filled and the lowest empty state are means over any states that are degenerate with them. Those within 0.3 eV can differ, since a flatter band nearby can outweigh that state.", "The rest of the states lies in shells that aren't named, such as most elements' outer s, or in no orbital, as between the atoms. Most metals' empty p shells aren't projected on, so their neighbours' counts and shares take in part of that weight.", "The empty d shell of Cs isn't projected on, so the other atoms' shares take in part of that weight.", "These states are calculated without spin–orbit coupling, which would split Br 4p, Cs 5p and Tl 6p."], "caution": "The crystal's structure or ground state is in some doubt; see the notes after the results.", "values": {"filled_shells": {"Cs 5p": {"electrons_per_atom": 6.0, "centre_eV": -6.44, "lower_mark_eV": -6.5, "upper_mark_eV": -6.4}, "Tl 6s": {"electrons_per_atom": 1.2, "centre_eV": -5.62, "lower_mark_eV": -10.8, "upper_mark_eV": -4.7}, "Tl 6p": {"electrons_per_atom": 1.4, "centre_eV": null, "lower_mark_eV": null, "upper_mark_eV": -1.4}, "Br 4p": {"electrons_per_atom": 5.4, "centre_eV": -1.07, "lower_mark_eV": -2.9, "upper_mark_eV": -0.2}}, "shares_within_0.3_eV_of_the_valence_band_top_percent": {"Br 4p": 98, "the rest": 2}, "shares_within_0.3_eV_of_the_conduction_band_bottom_percent": {"Br 4p": 52, "Tl 6s": 35, "Tl 6p": 6, "the rest": 7}, "shares_of_the_highest_filled_state_percent": {"Br 4p": 100}, "shares_of_the_lowest_empty_state_percent": {"Br 4p": 47, "Tl 6s": 38, "Tl 6p": 6, "the rest": 9}}, "structure": {"cell": {"a": 7.738, "c": 9.486}, "sites": [["Cs", "1a", 0, 0, 0], ["Cs", "2d", "1/3", "2/3", 0.3364], ["Tl", "2d", "1/3", "2/3", 0.8057], ["Br", "3e", 0.5, 0, 0], ["Br", "6i", 0.1616, 0.8384, 0.6674]], "relaxed_in": "r²SCAN+rVV10", "starting_structure": "a calculated one from the Materials Project"}, "ground_state": {"method": "r²SCAN+rVV10", "program": "our DFT code", "energy_above_hull_meV_per_atom": 7, "magnetic_order": "none"}, "notes_on_the_results": {"notes": ["Part of Tl 6p lies far down, among the s bands, which pull its lower mark down to −13.6 eV, and can pull its centre too, which comes out at −5.85 eV, so neither is given as a value.", "The highest energy at which Cs 5p holds most of the states is −6.36 eV, and the next band begins 0.20 eV above that.", "The remaining notes are on the crystal's structure and ground state.", "The crystal lies 7 meV per atom above another structure of this formula, one built by analogy with a form of Cs₃Tl₂Cl₉, in space group R-3c.", "In r²SCAN+rVV10, a gap as narrow as this crystal's is often half the real one, or less."]}, "run_times": {"this_property": ["Our DFT code, r²SCAN+rVV10 single point with density of states (14 atoms, 75 k-points, 486-point k-mesh for the density of states): 20 s on 16 vCPUs (Intel Xeon)."]}}